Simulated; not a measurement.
{"formula": "SnCl2F2", "space_group": "P-1", "property": "electric field gradients and quadrupole couplings", "method": {"name": "r²SCAN+rVV10", "program": "dft", "known_error": "In our tests on 74 crystals, 83 quadrupole couplings of various elements lay typically 10% from the measured ones, and within 25% four times in five, though small ones can be far off."}, "notes": ["The gradients are for atoms at rest. Vzz is the tensor's principal value of largest size. A coupling is the size of eQVzz/h, for the isotope's tabulated quadrupole moment Q (Stone, IAEA, INDC(NDS)-0833, 2021). A site's number counts its element's sites in the structure's order.", "Spin–orbit coupling is left out, which can move the gradients at and beside Sn. In our tests it moved some heavy elements' by next to nothing, and Bi's in Bi₂Se₃ by over half.", "The remaining notes are on the crystal's structure and ground state.", "The gap of a halide in r²SCAN+rVV10 is typically 25 to 35% too narrow, by our tests."], "caution": "Some of these results are doubtful; see the notes after them.", "values": {"sites": {"Sn": {"Vzz_1e21_V_per_m2": 12.3, "asymmetry": 0.96}, "Cl1": {"Vzz_1e21_V_per_m2": 25.1, "asymmetry": 0.11, "Vzz_axis": "towards a neighbouring Sn", "isotope": "35Cl", "quadrupole_coupling_size_MHz": 49.6, "highest_NQR_line_MHz": 24.9}, "Cl2": {"Vzz_1e21_V_per_m2": 25.1, "asymmetry": 0.1, "Vzz_axis": "towards a neighbouring Sn", "isotope": "35Cl", "quadrupole_coupling_size_MHz": 49.6, "highest_NQR_line_MHz": 24.8}, "F1": {"Vzz_1e21_V_per_m2": 10.7, "asymmetry": 0.76}, "F2": {"Vzz_1e21_V_per_m2": 10.6, "asymmetry": 0.78}}}, "structure": {"cell": {"a": 5.14, "b": 5.654, "c": 8.382, "alpha": 105.49, "beta": 103.62, "gamma": 99.46}, "sites": [["Sn", "2i", 0.1819, 0.4262, 0.3573], ["Cl", "2i", 0.1317, 0.9439, 0.8158], ["Cl", "2i", 0.3227, 0.6077, 0.1682], ["F", "2i", 0.0837, 0.3566, 0.5748], ["F", "2i", 0.5166, 0.2837, 0.4356]], "relaxed_in": "r²SCAN+rVV10", "starting_structure": "a calculated one from the Alexandria database"}, "ground_state": {"method": "r²SCAN+rVV10", "program": "dft", "energy_above_hull_meV_per_atom": 37, "magnetic_order": "none"}, "notes_on_the_results": {"notes": ["By Löwdin's projections, Cl1's p orbital along the axis of Vzz holds 1.52 electrons, and the two across it 1.92 each on average; Cl2's p orbital along the axis of Vzz holds 1.52 electrons, and the two across it 1.92 each on average. These counts move charge from anions to cations, so they compare only between sites with like neighbours, and to about 0.03 electron. In our tests such counts followed large changes of a gradient, but not always those of about 10%.", "Where the asymmetry is near 1, Vzz's sign and axis say little.", "The remaining notes are on the crystal's structure and ground state.", "The crystal lies 37 meV per atom above another structure of this formula, one from our own calculations in space group C2/m."]}, "run_times": {"this_property": ["r²SCAN+rVV10 single point with electric field gradients (10 atoms, 216 k-points): 11 s on 16 vCPUs (Intel Xeon).", "r²SCAN+rVV10 single point (10 atoms, 216 k-points): 29 s on 16 vCPUs (Intel Xeon).", "Together these used 11 vCPU-minutes."]}}